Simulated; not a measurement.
{"series": "Planar faults in fcc Ni", "what_changes": "the fault or slip", "about": "These values are gathered from the members' own records, and the series may have further members that aren't given here. A pair of members is compared in the methods that have both. The methods disagree on it if two put it in opposite orders, each by more than any stated margin, and it's otherwise too close to tell if one is within that margin. Signs are counted likewise. A percentage is null where the mean size is within the margin. Agreement between methods doesn't show that they're right.", "quantities": [{"quantity": "the fault's energy, in mJ/m²", "methods_and_checks": ["Against measured intrinsic faults in eight fcc metals, three of them from compilations, the median error was 7% (11 mJ/m²) in r²SCAN, 9% in PBEsol and 21% in RPBE. Other stackings weren't checked, nor any hcp metal but Co."], "members": [{"member": "coherent twin boundary on (1 1 1)"}, {"member": "extrinsic stacking fault on (1 1 1)"}, {"member": "inclusion of four hexagonally stacked layers on (1 1 1)"}, {"member": "intrinsic stacking fault on (1 1 1)"}, {"member": "twin lamella three spacings thick on (1 1 1)"}]}]}